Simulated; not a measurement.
{"formula": "CaAu2Si2", "space_group": "I4/mmm", "property": "phonon-limited electrical resistivity", "method": {"name": "Harmonic phonons and their coupling to the electrons by linear response in PBEsol, with spin–orbit coupling, and then the Boltzmann equation, whose result our own script scales to the converged plasma energy", "program": "dft", "known_error": "In our tests on 16 heavy metals it gave 0.6 to 1.3 times the measured resistivities, and typically 0.85 times."}, "notes": ["The mesh of phonons stands for a supercell 12 Å wide. The electrons' smearing of 0.4 eV, with which the phonons were calculated, can hide a weak charge-density wave. For the sums over the Fermi surface, the phonons and their coupling were interpolated onto a much denser mesh.", "The resistivity that is given without an axis is the inverse of the conductivity's mean over directions, the mean free path is a mean too, and the plasma energy a root mean square.", "In our tests on 19 superconductors, which were without spin–orbit coupling, λ in PBEsol missed the value inferred from experiment by a factor of 1.4 on average.", "It's in PBEsol since the DFT code's linear response in r²SCAN doesn't take spin–orbit coupling."], "caution": "Some of these results are doubtful; see the notes after them.", "values": {"resistivity_300K_microohm_cm": 15, "resistivity_by_axis_300K_microohm_cm": {"a": 17, "c": 12}, "resistivity_rise_300K_percent_per_K": 0.36, "resistivity_77K_microohm_cm": 2.7, "resistivity_of_8nm_wire_along_best_of_three_axes_300K_microohm_cm": 28, "current_weighted_mean_free_path_300K_nm": 10, "drude_lifetime_300K_fs": 11, "electronic_thermal_conductivity_by_wiedemann_franz_300K_W_per_m_K": 49, "plasma_energy_eV": 5.5, "plasma_energy_by_axis_eV": {"a": 5.3, "c": 5.8}, "root_mean_square_fermi_speed_1e6_m_per_s": 0.88, "states_of_both_spins_at_fermi_level_per_eV_per_atom": 0.27, "electron_phonon_coupling_lambda": 0.38, "transport_electron_phonon_coupling": 0.39, "phonon_energy_below_which_half_of_the_transport_coupling_lies_meV": 8.3, "phonon_energy_below_which_half_of_the_resistivity_at_77K_lies_meV": 7.5}, "structure": {"cell": {"a": 4.329, "c": 10.056}, "sites": [["Ca", "2a", 0, 0, 0], ["Au", "4d", 0, 0.5, 0.25], ["Si", "4e", 0, 0, 0.3851]], "relaxed_in": "r²SCAN", "starting_structure": "a calculated one from the Materials Project"}, "ground_state": {"method": "r²SCAN", "program": "dft", "energy_above_hull_meV_per_atom": 0, "magnetic_order": "none"}, "notes_on_the_results": {"notes": ["The values aren't for the structure given, but for the one to which it relaxes again in PBEsol without spin–orbit coupling, where its volume is 1.6% smaller.", "In μΩ cm, the resistivity is 1207 times the transport coupling, λ_tr, over the square of the plasma energy in eV, times 0.96 for how fully 300 K excites the phonons, and times 0.97 for the rest: the current favours the states that scatter least, and the bands change within kT of the Fermi level. The rise with temperature and the value at 77 K are by Ziman's formula, which at 77 K lay 10 to 80% above the full Boltzmann equation in our tests.", "The wire is a square one along c, the best of three directions at right angles, whose walls scatter every electron diffusely. Wires in other directions may differ: in our two tests on cubic metals, they gave up to 7% more in NiAl, and about twice as much in ReO₃.", "The mean free path isn't scaled to the converged plasma energy, and its convergence with the mesh for the Fermi surface wasn't checked. With an eighth of the points on the mesh for the Fermi surface, the resistivity comes out 7% higher, and changes by up to 8% along single directions, and the wire's differs by 1%. That is usually mostly the coarser mesh's own error, and no error bar. The full mesh's density of states is within 3% of the converged one. The phonons' own mesh wasn't refined. At q = (0.5, 0, 0.5) in the reciprocal axes of the cell that is given, where a distortion would double the primitive cell, the phonons are merely interpolated, so an instability there could be missed."]}, "run_times": {"this_property": ["PBEsol single point, 2 runs (5 atoms): 4 s (128 k-points) and 6 s (972 k-points) on 4 vCPUs (AMD EPYC).", "PBEsol relaxation (5 atoms, 400 k-points, 5 steps): 7 s on 4 vCPUs (AMD EPYC).", "PBEsol+SOC DFPT electron–phonon coupling with its ground state, Boltzmann resistivity and Eliashberg equations (5 atoms, 432 k-points, 16-point q-mesh, 8,192-point fine k- and q-mesh): 90 min on 60 vCPUs (Intel Xeon).", "Together these used 90 vCPU-hours."]}}